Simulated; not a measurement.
{"formula": "C12H4F4I2N2", "space_group": "P-1", "property": "spin–orbit splittings at the band edges", "method": {"name": "r²SCAN with spin–orbit coupling", "program": "dft", "known_error": "In our tests on 11 semiconductors with no atom heavier than tellurium, r²SCAN's split-off energies were typically 5% under the measured ones (in Carrier and Wei, arXiv:cond-mat/0403409), while its gaps are usually too narrow, and its spin splittings have had only one test against measurement (Sakano et al., arXiv:1205.3005)."}, "notes": ["The bands, and so the gap, were made self-consistent with spin–orbit coupling, with no atom moved.", "The crystal has an inversion, which with time reversal keeps every level twofold, so no band's spins are split.", "Coordinates of k are in the reciprocal axes of the conventional cell.", "The remaining notes are on the crystal's structure and ground state.", "In a crystal of molecules, the gap in r²SCAN+rVV10 was typically 35 to 45% narrower than by G₀W₀ in our tests."], "structure": {"cell": {"a": 4.268, "b": 6.094, "c": 25.533, "alpha": 87.23, "beta": 87.86, "gamma": 81.15}, "sites": [["C", "2i", 0.0069, 0.1337, 0.1818], ["C", "2i", 0.0279, 0.8687, 0.249], ["C", "2i", 0.0613, 0.0659, 0.4487], ["C", "2i", 0.0933, 0.1172, 0.5416], ["C", "2i", 0.1544, 0.1805, 0.4896], ["C", "2i", 0.1717, 0.2667, 0.2095], ["C", "2i", 0.196, 0.9876, 0.2801], ["C", "2i", 0.268, 0.1911, 0.2597], ["C", "2i", 0.3525, 0.3138, 0.0038], ["C", "2i", 0.4074, 0.4076, 0.9543], ["C", "2i", 0.4376, 0.324, 0.2892], ["C", "2i", 0.4455, 0.4042, 0.0484], ["H", "2i", 0.0386, 0.2883, 0.7362], ["H", "2i", 0.071, 0.8147, 0.8575], ["H", "2i", 0.2255, 0.4231, 0.1922], ["H", "2i", 0.2661, 0.9248, 0.3189], ["N", "2i", 0.0644, 0.061, 0.7991], ["N", "2i", 0.4247, 0.5629, 0.6884], ["I", "2i", 0.2215, 0.2985, 0.602], ["I", "2i", 0.2798, 0.2701, 0.8861], ["F", "2i", 0.1254, 0.135, 0.3996], ["F", "2i", 0.2059, 0.1355, 0.0096], ["F", "2i", 0.308, 0.3523, 0.4782], ["F", "2i", 0.3889, 0.3047, 0.0949]], "relaxed_in": "r²SCAN+rVV10", "starting_structure": "a measured one from the Crystallography Open Database"}, "values": {"r²SCAN_gap_without_the_coupling_eV": 2.38, "r²SCAN_gap_with_the_coupling_eV": 2.31, "valence_top_at": "Γ", "conduction_bottom_at": "zone-boundary point k = (0, 0.5, 0.5)", "valence_spin_splitting_meV": 0, "valence_spin_splitting_coefficient_α_eV_Å": 0, "conduction_spin_splitting_meV": 0, "conduction_spin_splitting_coefficient_α_eV_Å": 0}, "ground_state": {"method": "r²SCAN+rVV10", "program": "dft", "energy_above_hull_meV_per_atom": 383, "magnetic_order": "none"}, "notes_on_the_results": {"notes": ["Without the coupling, neither edge is a threefold level that lies clear of the other bands, so no split-off energy is given.", "The remaining notes are on the crystal's structure and ground state.", "Its volume ends 6% smaller than in the measured structure from which it began. The calculation leaves out thermal and zero-point expansion."]}, "run_times": {"this_property": ["r²SCAN single point, 2 runs (48 atoms): 15 s (20 k-points) and 39 s (60 k-points) on 16 vCPUs (Intel Xeon).", "r²SCAN single point with band energies, 2 runs (48 atoms, 20 k-points): 30 s (bands at 28 k-points) and 62 s (bands at 71 k-points) on 16 vCPUs (Intel Xeon).", "r²SCAN+SOC single point with band energies (48 atoms, 20 k-points, with a search for the band edges over many further k-points): 84 s on 16 vCPUs (Intel Xeon).", "Together these used 61 vCPU-minutes."]}}